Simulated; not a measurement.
{"formula": "Fe2Rh", "space_group": "P-3m1", "property": "relaxed structure and formation energy", "method": {"name": "r²SCAN", "program": "dft", "known_error": "On magnetic metals in our tests, it missed measured formation enthalpies by 0.08 eV per atom and volumes by 2% on average. Its competing phases and elements may have used any of our builds. Put on one zero, their energies agreed within 0.13 meV per atom in nine of ten, but about one magnetic run in fifty ended in another state."}, "notes": ["A learned potential took the relaxation's first steps, and DFT finished it. No distortion of lower symmetry was looked for, except any that an order of spins or orbitals brings, so the crystal may be unstable against one.", "The hull is built from a list of measured and predicted phases of these elements, in the same method. Most of those were relaxed by a learned potential and then loosely by DFT, which in a few left the potential's cell as it was.", "In our tests the cohesive energies of 22 transition metals missed by 0.4 eV per atom on average, and a compound carries its elements' errors in proportion.", "The states at the Fermi level are averaged over about 0.1 eV.", "A label such as Fe1 counts that element's sites, in the structure's order.", "The formation energy is relative to ferromagnetic bcc Fe and fcc Rh.", "r²SCAN puts the magnetic metals Cr, Fe and Co too low in energy beside many of their compounds, so one that has been made can seem unstable, most of all where that element is among its competing phases. In our tests, the formation energies of CoSb, Co₂P, Zr₂Co, HfCo₂, FeGe, FeSi and Cr₃Si lay about 0.1 to 0.2 eV per atom above measured ones, but those of Pt's alloys with Cr or Fe (CrPt₃, FePt, FePt₃ and Fe₃Pt) lay about as far below.", "The calculation leaves out spin–orbit coupling, which is strong on Rh, and can change or remove the moments, and with them the order and any gap.", "r²SCAN can give a metal moments that are too large, or that the real one lacks, and can choose the wrong order."], "values": {"formation_energy_eV_per_atom": -0.194, "energy_above_hull_meV_per_atom": 2, "cohesive_energy_eV_per_atom": 5.12, "band_gap_eV": 0.0, "states_at_fermi_level_per_eV_per_atom": 0.22, "unenhanced_sommerfeld_coefficient_mJ_per_K2_per_mol_of_atoms": 0.52, "density_g_per_cm3": 9.22, "volume_Å3_per_atom": 12.88, "magnetic_order": "ferromagnetic", "kind_of_order_is_decided_in_this_method": true, "net_moment_μB_per_formula_unit": 7.02, "dimensions_of_bonding": 3, "is_polar": false, "nearest_neighbours_Å": {"Fe–Rh": 2.52, "Fe–Fe": 2.54}, "neighbours": {"Fe1": "8 Fe (6 at 2.54 and 2 at 2.56 Å) and 6 Rh at 2.95 Å", "Fe2": "6 Rh at 2.56 Å and 8 Fe (2 at 2.56 and 6 at 2.98 Å)", "Fe3": "5 Rh (1 at 2.52, 3 at 2.57 and 1 at 2.60 Å) and 9 Fe (3 at 2.54, 3 at 2.91 and 3 at 2.98 Å)", "Rh": "11 Fe (8 at 2.52 to 2.60 and 3 at 2.95 Å) and 3 Rh at 2.95 Å"}, "lowest_mixture_of_other_formulas": [{"formula": "Fe5Rh3", "space_group": "Cmmm", "share_of_atoms": 0.667, "formation_energy_eV_per_atom": -0.212, "structure_is_from": "Alexandria"}, {"formula": "Fe3Rh", "space_group": "P4/mmm", "share_of_atoms": 0.333, "formation_energy_eV_per_atom": -0.165, "structure_is_from": "Alexandria"}], "energy_above_that_mixture_meV_per_atom": 2}, "structure": {"cell": {"a": 4.173, "c": 5.125}, "sites": [["Fe", "1a", 0, 0, 0], ["Fe", "1b", 0, 0, 0.5], ["Fe", "2d", "1/3", "2/3", 0.1588], ["Rh", "2d", "1/3", "2/3", 0.6668]], "relaxed_in": "r²SCAN", "before_relaxation": {"source": "a calculated one from the Alexandria database", "space_group": "P-3m1", "cell": {"a": 4.193, "c": 5.166}, "sites": [["Fe", "1a", 0, 0, 0], ["Fe", "1b", 0, 0, 0.5], ["Fe", "2d", "1/3", "2/3", 0.158], ["Rh", "2d", "1/3", "2/3", 0.6671]]}}, "notes_on_the_results": {"notes": ["Another structure of this formula, one from OQMD in space group I4/mmm, lies 1 meV per atom above the crystal, which counts as a tie, and has nearly the same volume."]}, "run_times": {"relaxation_and_ground_state": ["The learned potential PET-OMat, first guess at the structure, which DFT may not use (6 atoms): 10 s on 4 vCPUs (Intel Xeon).", "r²SCAN single point, 9 runs (6 atoms): from 8 s (800 k-points, light settings) to 35 s (1,152 k-points, spin-polarised, light settings) on 4 vCPUs (Intel Xeon), summing to 3.0 min.", "r²SCAN single point, 9 runs (spin-polarised): from 10 s (12 atoms, 400 k-points, light settings) to 58 s (24 atoms, 288 k-points, light settings) on 16 vCPUs (Intel Xeon), summing to 3.0 min.", "r²SCAN relaxation, 4 runs (spin-polarised): from 9 s (6 atoms, 486 k-points, 5 steps) to 37 s (12 atoms, 252 k-points, 10 steps) on 16 vCPUs (Intel Xeon), summing to 87 s.", "r²SCAN single point (6 atoms, 800 k-points, spin-polarised, light settings): 72 s on 4 vCPUs (Intel Xeon).", "r²SCAN single point with band energies (6 atoms, 1,152 k-points, bands at 330 k-points, spin-polarised): 31 s on 16 vCPUs (Intel Xeon).", "Together these used 96 vCPU-minutes."]}}